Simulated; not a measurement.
{"material": "amorphous SiO₂/largely crystalline HfO₂ with an oxide layer of 50% Lu and 50% Nb", "family": "dipole layers between amorphous silica and largely crystalline hafnia", "design": {"dopant": "Nb", "codopant": "Lu", "share": 50}, "added_cations_1e14_per_cm2": {"Lu": 3.63, "Nb": 3.63}, "method": "Learned potentials made this structure. NEP89 quenched the two films, and PET-MAD relaxed them, and then, with every mass set to 25 u, melted the middle of the stack at 5000 K, held it at 3200 K for 4.5 ps, cooled it to 1400 K in 9 ps and then to 100 K, and relaxed it. r²SCAN at 500 eV (PAW, Γ point, dipole correction) then relaxed it for up to 12 steps, towards 0.12 eV/Å. Atoms tagged 0 stayed where the potentials put them, and those tagged 2 moved as one body. The undoped stacks' and crystalline oxides' values were calculated beforehand in the DFT code, with the same PAW files. A threshold shift is the vacuum step of a blank, which is the same stack with a layer of HfO₂, less this stack's.", "check_against_measurements": "This method missed its check: for six elements, differences between mean shifts were 0.32 V off, where 0.25 was allowed and predicting no change gives 0.44. That supports a large change's direction, and not its size. The other quantities are unchecked. No measured shift was compared for Lu. No measured shift was compared for Nb.", "limits": "There is no silicon channel, gate metal or fixed charge, and the layer was put at the interface by hand. The potentials have no explicit long-range electrostatics. PET-MAD's energies favour large dipoles more than r²SCAN's do, so it probably exaggerates differences between layers. The slab's free faces can set its gap. The melt's height is fixed by an assumed volume for each oxide, which the added thickness mostly repeats.", "note": "This is one small glass. Its step scatters from glass to glass by 0.6 to 1.2 V, depending on the layer, so only the mean of many is a prediction. A state's shares are as the DFT code divides it among the atoms, and another division would give other shares.", "zero_of_the_shifts": "The blank only adds HfO₂ to HfO₂, which should shift nothing, yet its vacuum step lies 0.26 ± 0.05 V from that of the stack with no layer, for an unknown cause. So the zero of these shifts is unsure by about that much, and those from the blank were mostly more negative than the measured ones.", "threshold_shift_of_all_cells_V": {"mean": 0.104, "standard_error": 0.074, "cells": 128, "mean_from_the_stack_with_no_layer": 0.369}, "r2SCAN": {"vacuum_step_hafnia_less_silica_eV": -1.419, "slab_gap_eV": 3.9, "highest_filled_state_shares": {"O": 0.89, "Si": 0.03, "Hf": 0.01, "Lu": 0.06, "Nb": 0.0}, "lowest_empty_state_shares": {"O": 0.33, "Si": 0.01, "Hf": 0.02, "Lu": 0.01, "Nb": 0.63}, "threshold_shift_V": -0.505, "largest_force_left_eV_per_angstrom": 0.111, "dopants": {"Lu": {"effective_coordination_number": 5.81, "oxygen_bond_angstrom": 2.227, "share_of_its_oxygens_on_Si": 0.25, "share_of_its_oxygens_on_Hf": 0.55}, "Nb": {"effective_coordination_number": 4.08, "oxygen_bond_angstrom": 1.874, "share_of_its_oxygens_on_Si": 0.41, "share_of_its_oxygens_on_Hf": 0.24}}, "Si_O_Si_bridges": 42, "oxygens_on_one_Si": 12, "O_O_bonds": 0}, "structure_from_the_learned_potentials": {"cell_angstrom": [10.5, 10.5, 29.0], "elements": "O O O O O Si O Si O O O O Si O Si O Si O Si O O O O Si O Si Si Si O Si O O O Si O Si Si O Si Si O O Si O O Si O Si O O O O O O O Si Si O O O O Si O O O O O O Si O O Si O O O O Hf O Hf Hf Hf Hf O O O O O O O Hf O O O O O O Hf O Hf Hf O O O O O O Hf O O O O Hf O Hf O O O Hf O Hf O O O O Hf O O O O O Hf Hf Hf O O Hf Hf O O Hf O Hf Hf Hf Lu O Nb Lu O O O O O O O O O Nb O O Nb Lu Nb O O Lu O O", "tags": "111010001010100110011111111010010001111111010010001100111010000001000010112111222221212221211121221211112122112121212222221122122212111112112112111111111111111111111111", "positions_angstrom": [[2.802, 9.515, 15.079], [2.489, 7.456, 9.516], [6.934, 8.238, 11.478], [7.817, 4.798, 7.849], [0.524, 4.252, 11.811], [1.522, 1.25, 6.099], [5.402, 3.393, 7.592], [4.64, 0.647, 6.23], [6.227, 5.699, 11.78], [2.52, 8.545, 5.278], [3.847, 4.905, 9.558], [1.077, 5.396, 6.579], [4.513, 0.478, 9.394], [9.558, 6.74, 7.81], [8.636, 4.002, 6.693], [9.516, 0.932, 9.16], [0.217, 7.68, 16.981], [3.071, 0.876, 5.984], [10.462, 2.067, 8.452], [1.421, 8.575, 12.991], [0.9, 7.759, 15.54], [7.465, 6.691, 9.512], [4.84, 5.337, 14.25], [9.875, 5.382, 11.533], [10.027, 1.677, 11.62], [0.047, 8.486, 12.161], [2.032, 8.271, 14.471], [1.106, 8.886, 5.996], [8.687, 5.038, 12.558], [4.436, 5.568, 5.597], [0.708, 10.421, 5.536], [0.69, 2.888, 9.63], [4.964, 9.688, 5.596], [10.241, 6.297, 6.391], [1.336, 2.779, 5.493], [6.659, 9.817, 11.49], [3.555, 6.414, 10.174], [8.022, 0.151, 11.236], [3.659, 1.997, 11.897], [9.525, 0.423, 10.71], [3.003, 6.119, 11.672], [9.48, 5.16, 9.97], [2.011, 4.146, 6.125], [10.42, 9.56, 10.922], [1.316, 8.785, 7.622], [4.153, 4.334, 8.077], [2.037, 2.042, 11.784], [5.995, 3.208, 6.068], [0.04, 7.7, 5.613], [4.352, 5.691, 7.218], [10.324, 6.94, 11.719], [5.616, 10.19, 10.322], [7.597, 3.036, 5.962], [9.241, 5.176, 5.724], [3.128, 10.1, 9.32], [0.713, 2.739, 11.239], [6.416, 6.901, 10.72], [9.753, 3.099, 7.434], [2.272, 0.998, 20.3], [5.626, 4.54, 5.203], [3.855, 8.33, 7.517], [4.02, 8.399, 5.888], [4.667, 7.1, 5.152], [5.421, 1.825, 5.464], [1.115, 1.322, 7.644], [4.95, 7.224, 10.13], [2.792, 3.655, 7.478], [5.012, 0.698, 7.814], [2.661, 8.774, 8.54], [3.067, 4.83, 5.083], [4.19, 1.785, 10.316], [8.626, 5.834, 8.779], [4.01, 6.592, 18.235], [3.88, 1.265, 18.355], [2.292, 2.092, 23.915], [4.121, 3.998, 18.442], [3.999, 7.859, 19.819], [5.686, 6.336, 20.308], [7.542, 8.489, 23.488], [2.29, 5.903, 22.393], [0.542, 8.49, 23.491], [0.542, 3.239, 23.49], [7.542, 7.016, 22.1], [9.327, 8.811, 19.936], [0.541, 9.741, 21.906], [0.767, 3.992, 18.179], [0.542, 1.768, 22.101], [5.793, 7.344, 23.914], [0.542, 4.491, 21.908], [5.851, 5.099, 18.648], [9.29, 9.783, 23.862], [0.283, 9.164, 17.7], [0.496, 1.091, 18.404], [9.332, 3.499, 19.871], [9.291, 2.092, 23.914], [7.435, 6.526, 18.516], [4.042, 8.489, 23.492], [7.541, 1.767, 22.1], [5.651, 10.434, 18.255], [5.791, 5.903, 22.392], [2.988, 6.95, 14.336], [9.697, 3.892, 16.148], [5.904, 3.526, 20.073], [2.308, 3.51, 20.082], [2.291, 7.343, 23.917], [5.886, 5.622, 16.658], [5.79, 0.654, 22.39], [9.291, 7.342, 23.916], [5.874, 1.035, 20.071], [7.45, 6.635, 14.501], [4.039, 4.489, 21.909], [0.502, 7.684, 20.074], [7.541, 9.74, 21.905], [2.433, 5.093, 18.664], [4.04, 9.739, 21.907], [8.716, 1.271, 14.718], [2.289, 9.784, 23.865], [2.291, 0.654, 22.391], [0.542, 7.017, 22.101], [9.292, 0.654, 22.389], [5.791, 2.093, 23.915], [5.791, 4.535, 23.867], [8.043, 9.287, 15.634], [9.451, 6.277, 20.258], [7.541, 3.239, 23.491], [4.042, 1.767, 22.102], [9.216, 0.976, 20.286], [4.041, 7.016, 22.104], [7.539, 4.49, 21.907], [2.288, 4.534, 23.868], [7.6, 2.466, 19.763], [9.292, 5.904, 22.392], [7.452, 7.867, 19.967], [1.735, 2.243, 16.091], [7.475, 9.217, 18.246], [2.296, 10.489, 18.564], [4.114, 2.523, 19.903], [9.291, 4.532, 23.864], [5.23, 8.158, 15.776], [9.239, 10.362, 18.583], [5.792, 9.785, 23.864], [0.564, 2.514, 19.859], [4.231, 6.484, 16.024], [4.042, 3.239, 23.492], [4.707, 10.258, 14.715], [5.721, 8.841, 19.947], [3.288, 5.071, 13.228], [7.911, 2.691, 16.149], [4.182, 0.978, 12.99], [6.466, 10.084, 13.142], [7.886, 1.326, 18.057], [9.423, 9.033, 13.208], [1.835, 4.381, 14.186], [3.98, 3.562, 12.349], [5.737, 0.556, 16.37], [2.484, 5.209, 16.587], [9.327, 6.908, 16.846], [1.128, 3.844, 15.987], [2.294, 6.35, 20.312], [7.025, 3.684, 14.534], [7.027, 5.211, 13.528], [9.295, 5.137, 18.321], [8.219, 10.147, 14.115], [0.884, 6.759, 18.221], [3.966, 9.27, 18.208], [7.234, 7.466, 16.485], [7.47, 3.87, 18.088], [2.143, 8.877, 19.823]]}, "structure_after_r2SCAN": {"cell_angstrom": [10.5, 10.5, 29.0], "elements": "O O O O O Si O Si O O O O Si O Si O Si O Si O O O O Si O Si Si Si O Si O O O Si O Si Si O Si Si O O Si O O Si O Si O O O O O O O Si Si O O O O Si O O O O O O Si O O Si O O O O Hf O Hf Hf Hf Hf O O O O O O O Hf O O O O O O Hf O Hf Hf O O O O O O Hf O O O O Hf O Hf O O O Hf O Hf O O O O Hf O O O O O Hf Hf Hf O O Hf Hf O O Hf O Hf Hf Hf Lu O Nb Lu O O O O O O O O O Nb O O Nb Lu Nb O O Lu O O", "tags": "111010001010100110011111111010010001111111010010001100111010000001000010112111222221212221211121221211112122112121212222221122122212111112112112111111111111111111111111", "positions_angstrom": [[3.001, 9.709, 14.844], [2.459, 7.451, 9.483], [6.866, 8.266, 11.452], [7.817, 4.798, 7.849], [0.509, 4.21, 11.802], [1.522, 1.25, 6.099], [5.402, 3.393, 7.592], [4.64, 0.647, 6.23], [6.166, 5.742, 11.715], [2.52, 8.545, 5.278], [3.841, 4.909, 9.547], [1.077, 5.396, 6.579], [4.516, 0.501, 9.375], [9.558, 6.74, 7.81], [8.636, 4.002, 6.693], [9.491, 0.937, 9.105], [0.401, 7.923, 16.67], [3.071, 0.876, 5.984], [10.462, 2.067, 8.452], [1.661, 8.693, 12.702], [1.102, 7.972, 15.241], [7.497, 6.716, 9.518], [5.015, 5.469, 14.181], [9.943, 5.397, 11.47], [10.157, 1.549, 11.582], [0.224, 8.5, 11.996], [2.259, 8.461, 14.201], [1.106, 8.886, 5.996], [8.692, 5.126, 12.428], [4.436, 5.568, 5.597], [0.708, 10.421, 5.536], [0.71, 2.864, 9.628], [4.964, 9.688, 5.596], [10.241, 6.297, 6.391], [1.336, 2.779, 5.493], [6.704, 9.856, 11.437], [3.557, 6.433, 10.108], [8.138, 0.073, 11.187], [3.754, 2.109, 11.806], [9.622, 0.355, 10.612], [3.024, 6.168, 11.608], [9.539, 5.161, 9.916], [2.011, 4.146, 6.125], [10.521, 9.488, 10.688], [1.316, 8.785, 7.622], [4.153, 4.334, 8.077], [2.131, 2.115, 11.786], [5.995, 3.208, 6.068], [0.04, 7.7, 5.613], [4.352, 5.691, 7.218], [10.467, 6.932, 11.665], [5.667, 10.277, 10.29], [7.597, 3.036, 5.962], [9.241, 5.176, 5.724], [3.149, 10.089, 9.335], [0.764, 2.713, 11.235], [6.388, 6.939, 10.661], [9.753, 3.099, 7.434], [2.608, 1.407, 20.016], [5.626, 4.54, 5.203], [3.855, 8.33, 7.517], [4.02, 8.399, 5.888], [4.667, 7.1, 5.152], [5.421, 1.825, 5.464], [1.115, 1.322, 7.644], [4.948, 7.247, 10.006], [2.792, 3.655, 7.478], [5.012, 0.698, 7.814], [2.661, 8.774, 8.54], [3.067, 4.83, 5.083], [4.198, 1.856, 10.214], [8.626, 5.834, 8.779], [4.192, 6.998, 17.959], [4.255, 1.69, 18.105], [2.583, 2.542, 23.65], [4.393, 4.408, 18.258], [4.248, 8.285, 19.515], [5.951, 6.74, 20.038], [7.833, 8.939, 23.223], [2.581, 6.353, 22.128], [0.832, 8.94, 23.226], [0.833, 3.689, 23.226], [7.833, 7.466, 21.835], [9.598, 9.189, 19.748], [0.832, 10.191, 21.641], [1.03, 4.297, 17.972], [0.833, 2.218, 21.836], [6.084, 7.794, 23.65], [0.833, 4.941, 21.643], [6.147, 5.431, 18.44], [9.58, 10.233, 23.597], [0.346, 9.408, 17.354], [0.764, 1.376, 18.189], [9.604, 3.856, 19.657], [9.582, 2.542, 23.649], [7.732, 6.831, 18.281], [4.333, 8.939, 23.227], [7.832, 2.217, 21.835], [6.019, 10.828, 18.058], [6.082, 6.353, 22.128], [3.226, 7.142, 14.119], [9.966, 3.918, 15.991], [6.187, 3.9, 19.889], [2.566, 3.897, 19.866], [2.582, 7.793, 23.652], [6.114, 5.95, 16.476], [6.081, 1.104, 22.125], [9.582, 7.792, 23.651], [6.166, 1.412, 19.881], [7.588, 6.844, 14.284], [4.33, 4.939, 21.644], [0.781, 8.049, 19.765], [7.832, 10.19, 21.64], [2.679, 5.462, 18.433], [4.33, 10.189, 21.642], [8.908, 1.476, 14.419], [2.58, 10.234, 23.6], [2.582, 1.104, 22.126], [0.833, 7.467, 21.836], [9.582, 1.104, 22.124], [6.082, 2.543, 23.65], [6.082, 4.985, 23.602], [8.337, 9.54, 15.418], [9.74, 6.658, 19.98], [7.832, 3.689, 23.226], [4.332, 2.217, 21.837], [9.521, 1.363, 20.045], [4.332, 7.466, 21.839], [7.83, 4.94, 21.642], [2.579, 4.984, 23.603], [7.876, 2.817, 19.566], [9.583, 6.353, 22.127], [7.723, 8.212, 19.7], [2.114, 2.41, 16.087], [7.764, 9.504, 17.991], [2.654, 10.96, 18.244], [4.383, 2.924, 19.684], [9.582, 4.982, 23.599], [5.471, 8.443, 15.537], [9.521, 10.664, 18.363], [6.083, 10.235, 23.599], [0.829, 2.855, 19.617], [4.448, 6.776, 15.826], [4.332, 3.688, 23.227], [4.942, 10.481, 14.612], [6.001, 9.225, 19.685], [3.472, 5.18, 13.139], [8.066, 2.786, 15.953], [4.358, 1.094, 12.852], [6.598, 10.2, 13.067], [8.086, 1.583, 17.902], [9.66, 9.125, 13.054], [2.018, 4.48, 14.048], [4.119, 3.661, 12.24], [6.127, 0.933, 16.142], [2.72, 5.436, 16.368], [9.561, 7.065, 16.511], [1.386, 3.974, 15.866], [2.57, 6.783, 20.05], [7.129, 3.845, 14.451], [7.081, 5.365, 13.437], [9.541, 5.408, 18.057], [8.45, 10.332, 13.856], [1.124, 7.076, 17.933], [4.296, 9.699, 17.921], [7.477, 7.741, 16.239], [7.716, 4.154, 17.863], [2.38, 9.298, 19.435]]}, "run_times": ["melt and quench of 2 cells with the learned potential PET-MAD, 64 runs (168 atoms): 2,389 to 7,216 s each on 4 vCPUs (AMD EPYC, Intel Xeon).", "r²SCAN relaxation, 128 runs (168 atoms): 129 to 948 s each on 16 vCPUs (AMD EPYC, Intel Xeon).", "HSE06 single point, 4 runs (168 atoms): 418 to 875 s each on 16 vCPUs (AMD EPYC, Intel Xeon)."]}